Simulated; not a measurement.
{"material": "SrAlGe", "space_group": "P-6m2 (187)", "method": "Plane-wave PAW DFT in our DFT code, on a perfect, fully ordered crystal, which may really be disordered, or stable only at another pressure or temperature. The main method, r²SCAN, relaxed it at 0 K within its space group, and searched its primitive cell for a lower electronic or magnetic state. Its Fermi surface is in r²SCAN, PBEsol, LAK (the meta-GGA of Lebeda, Aschebrock and Kümmel), HSE06 and r²SCAN with spin–orbit coupling, all from that structure and any moments, with no further search. Spin–orbit coupling is left out unless it's named. The interpolated bands were cut into sheets at a row of energies, for a thermal mean at 295 K, and Chambers's formula was summed over the electrons' semiclassical orbits on them, without magnetic breakdown. Except in any section on phonons, the scattering isn't calculated. Every state is assumed to have either the same mean free path λ or the same relaxation time, whose size then cancels from the weak-field Hall coefficient.", "definitions": "The Hall tensor R is that of E = (R B) × J, and is negative for electrons. Its mean is a third of its trace. The Hall density is 1/|eR|, from that mean, and counts the carriers only for a single round pocket. ρλ is the resistivity times an equal path, and its mean is that of the mean conductivity. The Hall mobility is the size of the mean R over the mean resistivity, so in an anisotropic metal it mixes directions. It's left out where the anisotropy is extreme, or puts it above the mobility for every choice of axes. The ballistic conductance is per area of the named plane. x lies along a, y in the plane of a and b, and z at right angles to both.", "tests": "Our tests, as shares of a Hall tensor's largest component (or of 0.5e-10 m³/C, if that is more), for assumed scattering: in the main method, finer meshes and sheets moved about 4,000 metals' tensors at 0 K by a median 0.3%, about one in 100 by over 10%, and the worst by 56%. Our own sum over the triangles stands in for the orbits where the usual sheets failed, where ρλ differs over tenfold between directions, or where the tensors at 0 and 295 K lie very far apart. In PBEsol, VASP with BoltzTraP2 repeated 131 cells of up to 8 atoms within a median 2.5% for equal paths and 5% for equal times, though a tenth were over about 20% off, and the worst 73%. The finer settings moved the mean transverse magnetoresistance at 100 T nm by a median 0.3% of itself and up to 20%, where it's over 0.001%. HSE06's k-mesh is twice as coarse as the others', and neither it nor the phonons' meshes were tested.", "lab_check": "Our Hall coefficients missed their lab check, which was fixed beforehand for equal paths. In 15 nonmagnetic compounds at room temperature, two of them silicides and none an aluminide, the main method's differed from the measured ones by a median 59%, with one sign wrong, and 5 of 14 elements' signs were wrong too. For equal times the compounds' differed by 57%, with no sign wrong. With the phonons' own scattering they differed by 39%, with no sign wrong, in the 14 that gave a value. Most of the measurements are of films or were read off figures, and three doubtful ones were left out. Other studies of three of our worst misses, which we looked for only afterwards, differ from those used by up to tenfold and lie nearer to ours, so these figures may overstate our errors up to twofold.", "doubts": ["Some of these results are doubtful; see the notes after them."], "with_the_phonons'_scattering": {"method": "The linearised Boltzmann equation was solved at 295 K, at each functional's own 0 K lattice and without spin–orbit coupling, with harmonic phonons and their couplings from density-functional perturbation theory. It leaves out thermal expansion, anharmonicity, defects and all other scattering. The mean free path is ρλ over the resistivity, averaged over three axes.", "no_result": {"r²SCAN": "Its harmonic phonons have imaginary modes, of up to 5.4i meV, beside which the scattering has no converged value.", "PBEsol": "Its harmonic phonons have imaginary modes, of up to 5.3i meV, beside which the scattering has no converged value.", "RPBE": "Its harmonic phonons have imaginary modes, of up to 6.3i meV, beside which the scattering has no converged value."}}, "Hall_coefficient_at_295_K_for_assumed_scattering_1e-10_m3_C": {"r²SCAN": {"equal_mean_free_paths": {"field along a": -0.345, "field along c": -2.71, "mean": -1.13}, "equal_relaxation_times": {"field along a": 0.596, "field along c": -0.369, "mean": 0.274}}, "PBEsol": {"equal_mean_free_paths": {"field along a": -1.14, "field along c": -1.2, "mean": -1.16}, "equal_relaxation_times": {"field along a": 0.233, "field along c": -0.382, "mean": 0.028}}, "LAK": {"equal_mean_free_paths": {"field along a": 0.086, "field along c": -2.88, "mean": -0.902}, "equal_relaxation_times": {"field along a": 0.705, "field along c": -0.163, "mean": 0.416}}, "HSE06": {"equal_mean_free_paths": {"field along a": -0.62, "field along c": -2.67, "mean": -1.3}, "equal_relaxation_times": {"field along a": 0.311, "field along c": -0.064, "mean": 0.186}}, "r²SCAN with spin–orbit coupling": {"equal_mean_free_paths": {"field along a": -0.344, "field along c": -2.71, "mean": -1.13}, "equal_relaxation_times": {"field along a": 0.593, "field along c": -0.366, "mean": 0.273}}}, "its_mean_for_equal_paths": {"sign": "All 5 methods with a value have it negative, though they share that assumption.", "range_across_methods_1e-10_m3_C": 0.398, "as_percent_of_their_mean_size": 35.0, "equal_times_give_the_opposite_sign_in": ["r²SCAN", "LAK", "HSE06", "r²SCAN with spin–orbit coupling"]}, "from_that_mean": {"PBEsol": {"sign": "as of electrons", "Hall_density_1e22_per_cm3": 5.37, "Hall_density_per_atom": 1.37, "Hall_mobility_for_each_nm_of_path_cm2_V_s": 0.626}}, "by_band_in_r²SCAN_for_equal_paths": {"about": "The bands near the Fermi level, upwards in energy, but for those with next to no part. Two that a screw axis sticks together on a face of the zone count as one.", "bands": [{"percent_of_the_conductivity": 100.0, "part_of_the_mean_Hall_coefficient_1e-10_m3_C": -1.13}]}, "magnetoresistance": {"about": "The rise of the resistivity in a field, in % and to no finer than 0.001, for equal paths. It depends only on the field times the path. A mean is over fields and currents along x, y and z. These values have no lab check.", "transverse_mean": {"r²SCAN": {"100 T nm": 0.49, "1000 T nm": 23.0}, "PBEsol": {"100 T nm": 0.48, "1000 T nm": 22.0}, "LAK": {"100 T nm": 0.47, "1000 T nm": 23.0}, "HSE06": {"100 T nm": 0.48, "1000 T nm": 23.0}, "r²SCAN with spin–orbit coupling": {"100 T nm": 0.49, "1000 T nm": 23.0}}, "longitudinal_mean": {"r²SCAN": {"100 T nm": 0.25, "1000 T nm": 12.0}, "PBEsol": {"100 T nm": 0.31, "1000 T nm": 15.0}, "LAK": {"100 T nm": 0.23, "1000 T nm": 12.0}, "HSE06": {"100 T nm": 0.24, "1000 T nm": 12.0}, "r²SCAN with spin–orbit coupling": {"100 T nm": 0.25, "1000 T nm": 12.0}}, "in_r²SCAN_at_100_T_nm": {"field along x": {"current along x": 0.22, "current along y": 0.3, "current along z": 0.53}, "field along y": {"current along x": 0.3, "current along y": 0.23, "current along z": 0.53}, "field along z": {"current along x": 0.63, "current along y": 0.63, "current along z": 0.3}}}, "Fermi_surface": {"r²SCAN": {"rho_lambda_1e-16_ohm_m2": {"along a": 17.3, "along c": 26.7, "mean": 19.6}, "mean_speed_1e5_m_s": 6.56, "ballistic_conductance_1e15_S_m2": {"(0001)": 0.296, "(10-10)": 0.414, "(11-20)": 0.411, "(10-11)": 0.382}}, "PBEsol": {"rho_lambda_1e-16_ohm_m2": {"along a": 16.7, "along c": 23.9, "mean": 18.6}, "mean_speed_1e5_m_s": 6.27, "ballistic_conductance_1e15_S_m2": {"(0001)": 0.32, "(10-10)": 0.431, "(11-20)": 0.428, "(10-11)": 0.405}}, "LAK": {"rho_lambda_1e-16_ohm_m2": {"along a": 17.7, "along c": 27.1, "mean": 20.0}, "mean_speed_1e5_m_s": 6.6, "ballistic_conductance_1e15_S_m2": {"(0001)": 0.293, "(10-10)": 0.404, "(11-20)": 0.401, "(10-11)": 0.373}}, "HSE06": {"rho_lambda_1e-16_ohm_m2": {"along a": 17.7, "along c": 25.4, "mean": 19.7}, "mean_speed_1e5_m_s": 7.23, "ballistic_conductance_1e15_S_m2": {"(0001)": 0.305, "(10-10)": 0.407, "(11-20)": 0.404, "(10-11)": 0.38}}, "r²SCAN with spin–orbit coupling": {"rho_lambda_1e-16_ohm_m2": {"along a": 17.3, "along c": 26.7, "mean": 19.6}, "mean_speed_1e5_m_s": 6.56, "ballistic_conductance_1e15_S_m2": {"(0001)": 0.296, "(10-10)": 0.414, "(11-20)": 0.411, "(10-11)": 0.382}}}, "at_0_K": {"Hall_coefficient_1e-10_m3_C": {"r²SCAN": {"equal_mean_free_paths": {"field along a": -0.198, "field along c": -2.96, "mean": -1.12}, "equal_relaxation_times": {"field along a": 0.59, "field along c": -0.434, "mean": 0.248}}}, "largest_change_of_a_component_with_finer_meshes_and_sheets_in_r²SCAN": {"equal_mean_free_paths": {"1e-10_m3_C": 0.003, "percent_of_the_largest_component": 0.1}, "equal_relaxation_times": {"1e-10_m3_C": 0.002, "percent_of_the_largest_component": 0.4}}}, "copper_calculated_likewise": {"Hall_coefficient_at_295_K_1e-10_m3_C": {"with_the_phonons'_scattering": {"r²SCAN": -0.399, "PBEsol": -0.389, "RPBE": -0.477}, "equal_mean_free_paths": {"r²SCAN": -0.357, "PBEsol": -0.358, "LAK": -0.35, "HSE06": -0.375}, "equal_relaxation_times": {"r²SCAN": -0.452, "PBEsol": -0.453, "LAK": -0.444, "HSE06": -0.472}}, "transverse_magnetoresistance_at_100_T_nm_percent": {"r²SCAN": 0.027, "PBEsol": 0.027, "LAK": 0.027, "HSE06": 0.028}}, "structure_in_r²SCAN": {"conventional_cell": {"lengths_A": [4.2975, 4.2975, 4.7756], "angles_deg": [90.0, 90.0, 120.0]}, "primitive_vectors_A": [[4.2975, 0.0, 0.0], [-2.1488, 3.7218, 0.0], [0.0, 0.0, 4.7756]], "fractional_sites": [["Sr", 0.0, 0.0, 0.0], ["Al", 0.3333, 0.6667, 0.5], ["Ge", 0.6667, 0.3333, 0.5]]}, "notes_on_the_results": {"doubts": ["Its lattice has imaginary harmonic phonons at 295 K in r²SCAN, PBEsol and RPBE, of up to 6.3i meV. Whether the real crystal keeps this structure wasn't calculated. In r²SCAN, PBEsol and RPBE the program warned that its phonons hadn't converged with their meshes.", "The mean Hall coefficient's sign depends on the scattering: r²SCAN's for equal paths is the opposite of that for equal times, and so may be wrong."]}, "run_times": ["r²SCAN relaxation of the crystal, with a search for lower electronic states, in our DFT code (3 atoms): 30 s on 32 vCPUs (AMD EPYC).", "r²SCAN Fermi sheets at 295 K, with their orbits in a magnetic field, in our DFT code (3 atoms): 65 s on 16 vCPUs (Intel Xeon).", "r²SCAN Fermi sheets at 0 K, with their orbits in a magnetic field, in our DFT code, 2 runs (3 atoms): 9 to 20 s each on 16 vCPUs (AMD EPYC, Intel Xeon).", "PBEsol Fermi sheets at 295 K, with their orbits in a magnetic field, in our DFT code (3 atoms): 27 s on 16 vCPUs (Intel Xeon).", "LAK Fermi sheets at 295 K, with their orbits in a magnetic field, in our DFT code (3 atoms): 36 s on 16 vCPUs (Intel Xeon).", "HSE06 Fermi sheets at 295 K, with their orbits in a magnetic field, in our DFT code (3 atoms): 20 s on 16 vCPUs (AMD EPYC).", "r²SCAN with spin–orbit coupling Fermi sheets at 295 K, with their orbits in a magnetic field, in our DFT code (3 atoms): 31 s on 16 vCPUs (AMD EPYC).", "r²SCAN phonons and their Hall coefficient, in our DFT code (3 atoms): 374 s on 32 vCPUs (AMD EPYC).", "PBEsol relaxation of the crystal, with a search for lower electronic states, in our DFT code (3 atoms): 25 s on 32 vCPUs (AMD EPYC).", "PBEsol phonons and their Hall coefficient, in our DFT code (3 atoms): 258 s on 32 vCPUs (AMD EPYC).", "RPBE relaxation of the crystal, with a search for lower electronic states, in our DFT code (3 atoms): 24 s on 32 vCPUs (AMD EPYC).", "RPBE phonons and their Hall coefficient, in our DFT code (3 atoms): 343 s on 32 vCPUs (AMD EPYC)."]}